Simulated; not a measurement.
{"material": "amorphous Si₅₄Al₂₆K₂₀ oxide", "family": "silicate glasses and oxynitrides", "design": {"base": "Si", "second": "Al", "second_percent": 26, "third": "K", "third_percent": 20, "fourth": null, "fourth_percent": 0, "nitrogen": 0}, "nominal_atomic_percent": {"Al": 10.12, "K": 7.78, "O": 61.09, "Si": 21.01}, "method": "One cell of this glass, which learned potentials quenched from the melt and DFT then relaxed. One cell's values scatter about the glass's. Springs kept the hot anions from pairing. So fast a quench leaves more disorder than a real glass has, and the composition may really crystallise or unmix. VASP then calculated the cells in r²SCAN+rVV10 at one k-point, without spin. A cell counts as relaxed if no force is over 0.15 eV/Å. A learned potential proposes how the ions follow a strain or a field, and directions in which it slides are pinned. That can leave one cell's modulus a fifth too high. The moduli are Voigt's averages, an upper bound. Neighbours are counted within 1.32 times the cation's usual distance to its three nearest anions, and their means are over the cations. The mean bond length averages each kind of bond's median. The formation energy is from the elements' crystals and molecules, whose runs had their own cutoff and k-meshes, with no correction. The electrons' responses are plain r²SCAN's. The spectrum is of independent electrons on a finer mesh, with the empty bands raised by HSE06's shift. Tauc's line is fitted where α is 30,000 to 200,000 per cm, and no gap is given where it ends well below the cells' lowest transitions. The index is at 633 nm, from ε∞ in a finite field, with that spectrum's dispersion.", "check_against_measurements": {"summary": "Against measurements on dense films and bulk glasses of oxides and oxynitrides, this method's mean error, and its root-mean-square error in a change, were: density 1% low and 5% (45 cases); Young's modulus 18% low and 21% (29 cases); index 1% high and 3% (34 cases); dielectric constant κ 3% low and 37% (76 cases); Tauc gap 13% low and 23% (31 cases, and 1 with no value). Over amorphous materials of all sorts, they were 1% high and 2% for 50 bond lengths, and 1% high and 13% for 53 coordination numbers. No formation energy or thermal conductivity was compared.", "properties": {"density": {"bar": "met", "least_change_taken_as_resolved": "12%"}, "Young's modulus": {"bar": "missed, with an error in a change of 21% (23% among films), against a bar of 11% and 64% for predicting no change", "least_change_taken_as_resolved": "26%"}, "refractive index": {"bar": "missed, with an error in a change of 4.1% among films, against a bar of 3.5% and 19% for predicting no change", "least_change_taken_as_resolved": "7%"}, "dielectric constant κ": {"bar": "missed, with an error in a change of 37% (45% among films), against a bar of 15% and 90% for predicting no change", "least_change_taken_as_resolved": "57%"}, "Tauc gap": {"bar": "missed, with an error in a change of 23%, against a bar of 9% and 39% for predicting no change", "least_change_taken_as_resolved": "26%"}, "mean bond length": {"bar": "missed, with an error in a change of 2.7% among films, against a bar of 2% and 22% for predicting no change", "least_change_taken_as_resolved": "4%"}, "mean coordination number": {"bar": "missed, with an error in a change of 13% (15% among films), against a bar of 10% and 69% for predicting no change", "least_change_taken_as_resolved": "17%"}}}, "atoms_in_the_cell": {"Al": 10, "K": 8, "O": 61, "Si": 21}, "density_g_per_cm3": 2.257, "youngs_modulus_gpa": 53.56, "mean_coordination": 4.667, "mean_bond_length_angstrom": 2.065, "formation_energy_ev_per_atom": -2.99, "bulk_modulus_gpa": 26.57, "shear_modulus_gpa": 23.006, "failures": [], "structure_from_the_learned_potential": {"cubic_cell_side_angstrom": 11.689, "positions_angstrom": {"Al": [[7.604, 6.036, 10.334], [1.762, 10.053, 8.474], [9.308, 2.843, 2.416], [9.37, 5.485, 4.127], [10.632, 2.558, 11.407], [9.526, 2.78, 5.518], [5.865, 9.809, 7.189], [7.05, 1.485, 6.91], [4.222, 7.448, 6.079], [8.622, 0.471, 4.135]], "K": [[9.688, 8.79, 3.361], [3.423, 1.649, 8.347], [10.674, 4.575, 8.751], [7.492, 6.272, 7.003], [8.035, 11.257, 9.774], [2.516, 4.435, 0.213], [5.487, 9.713, 3.218], [3.164, 11.383, 0.331]], "O": [[7.08, 0.547, 3.283], [1.634, 11.474, 9.584], [10.969, 6.257, 4.206], [0.546, 0.66, 3.288], [6.652, 7.082, 9.331], [11.59, 11.139, 1.157], [7.666, 2.782, 2.009], [2.349, 11.025, 4.783], [9.161, 2.471, 10.531], [4.995, 8.115, 7.544], [5.562, 1.401, 1.237], [2.967, 8.568, 5.606], [5.478, 7.2, 4.83], [6.217, 4.708, 5.082], [9.701, 2.055, 3.895], [9.695, 11.439, 2.845], [3.897, 2.136, 10.954], [4.863, 10.31, 5.79], [2.373, 7.248, 11.553], [3.605, 5.915, 6.603], [1.473, 1.692, 5.533], [11.316, 0.678, 8.122], [7.071, 5.71, 0.249], [0.225, 9.845, 7.694], [7.617, 2.087, 8.431], [9.758, 4.579, 2.487], [10.118, 9.036, 0.026], [2.896, 10.686, 7.347], [10.812, 11.19, 10.398], [2.023, 8.518, 9.213], [3.746, 3.751, 5.091], [6.542, 2.55, 10.733], [10.953, 2.841, 6.541], [1.641, 4.087, 6.594], [0.228, 1.916, 10.434], [7.907, 4.535, 9.448], [4.459, 8.016, 10.306], [11.444, 11.403, 5.609], [5.97, 9.767, 9.001], [0.978, 9.435, 11.4], [9.049, 4.415, 5.405], [11.686, 7.217, 10.458], [8.372, 1.49, 5.778], [10.521, 1.873, 1.411], [5.134, 3.927, 0.8], [5.683, 2.38, 6.294], [10.41, 6.69, 1.043], [1.99, 5.704, 4.513], [7.426, 9.003, 6.715], [9.481, 10.694, 7.356], [0.622, 5.237, 2.215], [4.118, 9.038, 1.062], [8.526, 10.579, 4.915], [11.007, 4.232, 0.133], [0.302, 3.779, 4.352], [4.529, 6.368, 0.664], [7.961, 6.516, 4.06], [5.518, 2.618, 3.604], [6.954, 11.393, 7.057], [5.942, 5.633, 2.66], [9.147, 6.86, 10.375]], "Si": [[6.379, 6.052, 4.142], [0.566, 5.318, 3.864], [0.65, 3.064, 5.786], [7.789, 2.949, 9.783], [11.047, 11.057, 7.164], [1.391, 8.074, 10.589], [5.235, 2.487, 0.015], [11.269, 10.191, 11.592], [5.325, 3.332, 5.035], [3.94, 7.789, 0.145], [5.52, 8.205, 9.137], [10.29, 7.446, 11.277], [0.203, 0.517, 9.631], [8.174, 10.39, 6.447], [1.051, 0.303, 4.801], [5.747, 5.403, 1.081], [3.249, 10.13, 5.869], [10.981, 0.455, 2.268], [2.795, 4.899, 5.718], [10.888, 5.193, 1.409], [6.462, 1.825, 2.544]]}}, "structure_relaxed_by_dft": {"cubic_cell_side_angstrom": 11.648, "positions_angstrom": {"Al": [[7.558, 6.02, 10.336], [1.769, 9.991, 8.42], [9.266, 2.839, 2.391], [9.306, 5.466, 4.106], [10.617, 2.58, 11.336], [9.475, 2.764, 5.493], [5.838, 9.778, 7.159], [7.024, 1.466, 6.869], [4.185, 7.413, 6.114], [8.608, 0.448, 4.101]], "K": [[9.879, 8.776, 3.433], [3.502, 1.591, 8.285], [10.674, 4.742, 8.65], [7.402, 6.225, 7.022], [8.038, 11.25, 9.76], [2.51, 4.391, 0.187], [5.647, 9.627, 3.256], [3.211, 11.269, 0.298]], "O": [[7.058, 0.529, 3.264], [1.64, 11.415, 9.524], [10.905, 6.227, 4.219], [0.555, 0.697, 3.258], [6.526, 7.063, 9.409], [11.588, 11.124, 1.124], [7.61, 2.793, 2.029], [2.323, 10.972, 4.755], [9.138, 2.498, 10.474], [4.943, 8.115, 7.571], [5.55, 1.358, 1.209], [2.948, 8.527, 5.604], [5.441, 7.141, 4.886], [6.185, 4.645, 5.028], [9.667, 2.046, 3.865], [9.677, 11.39, 2.807], [3.873, 2.112, 10.897], [4.86, 10.267, 5.739], [2.364, 7.218, 11.521], [3.571, 5.886, 6.665], [1.469, 1.676, 5.543], [11.288, 0.677, 8.059], [7.113, 5.629, 0.31], [0.244, 9.798, 7.615], [7.591, 2.092, 8.376], [9.727, 4.567, 2.476], [10.091, 9.027, 0.02], [2.919, 10.646, 7.317], [10.778, 11.166, 10.33], [1.999, 8.429, 9.127], [3.702, 3.743, 5.096], [6.524, 2.534, 10.682], [10.889, 2.825, 6.522], [1.609, 4.071, 6.616], [0.25, 1.927, 10.372], [7.839, 4.55, 9.397], [4.399, 8.23, 10.354], [11.37, 11.367, 5.546], [5.974, 9.781, 8.967], [0.993, 9.408, 11.311], [8.993, 4.396, 5.387], [11.634, 7.177, 10.421], [8.343, 1.453, 5.739], [10.476, 1.881, 1.377], [5.117, 3.883, 0.815], [5.637, 2.333, 6.258], [10.367, 6.691, 1.057], [1.969, 5.715, 4.555], [7.382, 8.946, 6.681], [9.449, 10.63, 7.316], [0.631, 5.256, 2.226], [4.093, 8.912, 1.249], [8.494, 10.51, 4.872], [10.999, 4.244, 0.128], [0.322, 3.76, 4.342], [4.571, 6.311, 0.486], [7.893, 6.483, 4.017], [5.428, 2.563, 3.572], [6.928, 11.339, 7.015], [5.802, 5.671, 2.649], [9.091, 6.857, 10.344]], "Si": [[6.318, 6.019, 4.127], [0.561, 5.312, 3.875], [0.637, 3.046, 5.787], [7.761, 2.958, 9.729], [11.01, 11.013, 7.111], [1.39, 8.023, 10.529], [5.215, 2.456, 0.002], [11.248, 10.174, 11.526], [5.266, 3.288, 5.004], [3.919, 7.766, 0.199], [5.465, 8.246, 9.167], [10.244, 7.434, 11.246], [0.222, 0.528, 9.569], [8.141, 10.328, 6.407], [1.042, 0.312, 4.768], [5.734, 5.362, 1.069], [3.243, 10.093, 5.828], [10.955, 0.473, 2.233], [2.764, 4.889, 5.75], [10.859, 5.194, 1.412], [6.419, 1.801, 2.529]]}}, "run_times": ["melt and quench on the learned potential PET-MAD-S 1.6 (with VASP's single points, to correct its pressure), 6 runs (100 to 101 atoms): 3,431 to 6,521 s each on 4 vCPUs (AMD EPYC, Intel Xeon).", "r²SCAN+rVV10 relaxation in VASP, 6 runs (100 to 101 atoms): 536 to 1,394 s each on 16 vCPUs (AMD EPYC, Intel Xeon).", "r²SCAN response to a field in VASP, 4 runs (100 to 101 atoms): 1,096 to 2,314 s each on 16 vCPUs (AMD EPYC, Intel Xeon).", "r²SCAN+rVV10 force constants in VASP, 4 runs (100 to 101 atoms): 490 to 852 s each on 16 vCPUs (AMD EPYC, Intel Xeon).", "r²SCAN+rVV10 elastic constants in VASP, 6 runs (100 to 101 atoms): 989 to 1,390 s each on 16 vCPUs (AMD EPYC).", "HSE06 levels in VASP, 4 runs (100 to 101 atoms): 152 to 180 s each on 16 vCPUs (AMD EPYC, Intel Xeon).", "r²SCAN optical spectrum in VASP, 4 runs (100 to 101 atoms): 418 to 823 s each on 16 vCPUs (AMD EPYC, Intel Xeon).", "r²SCAN response to a field in VASP (again, by damped steps, as the Born charges had missed their sum rule) (101 atoms): 1,606 s on 16 vCPUs (Intel Xeon)."]}